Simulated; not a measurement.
{"formula": "V3Fe2N", "space_group": "P4_132", "property": "relaxed structure and formation energy", "method": {"name": "r²SCAN", "program": "dft", "known_error": "On magnetic metals in our tests, it missed measured formation enthalpies by 0.08 eV per atom and volumes by 2% on average. Its competing phases and elements may have used any of our builds. Put on one zero, their energies agreed within 0.13 meV per atom in nine of ten, but about one magnetic run in fifty ended in another state."}, "notes": ["A learned potential took the relaxation's first steps, and DFT finished it. No distortion of lower symmetry was looked for, except any that an order of spins or orbitals brings, so the crystal may be unstable against one.", "The hull is built from a list of measured and predicted phases of these elements, in the same method. Most of those were relaxed by a learned potential and then loosely by DFT, which in a few left the potential's cell as it was.", "In our tests the cohesive energies of 22 transition metals missed by 0.4 eV per atom on average, and a compound carries its elements' errors in proportion.", "The states at the Fermi level are averaged over about 0.1 eV.", "The formation energy is relative to bcc V, ferromagnetic bcc Fe and N₂ molecules.", "Our list of phases has no other structure of this formula, so none was compared.", "r²SCAN can give a metal moments that are too large, or that the real one lacks, and can choose the wrong order."], "values": {"formation_energy_eV_per_atom": -0.472, "energy_above_hull_meV_per_atom": 139, "cohesive_energy_eV_per_atom": 5.16, "band_gap_eV": 0.0, "states_at_fermi_level_per_eV_per_atom": 0.59, "unenhanced_sommerfeld_coefficient_mJ_per_K2_per_mol_of_atoms": 1.4, "density_g_per_cm3": 6.9, "volume_Å3_per_atom": 11.17, "magnetic_order": "ferromagnetic", "kind_of_order_is_decided_in_this_method": true, "net_moment_μB_per_formula_unit": 4.78, "dimensions_of_bonding": 3, "is_polar": false, "nearest_neighbours_Å": {"V–N": 2.01, "Fe–Fe": 2.38}, "neighbours": {"V": "2 N at 2.01 Å (158° apart), 6 Fe (2 at 2.65, 2 at 2.69 and 2 at 2.76 Å) and 6 V (2 at 2.65 and 4 at 2.73 Å)", "Fe": "3 Fe at 2.38 Å and 9 V (3 at 2.65, 3 at 2.69 and 3 at 2.76 Å) [icosahedron]", "N": "6 V at 2.01 Å"}, "lowest_mixture_of_other_formulas": [{"formula": "VFe2", "space_group": "I4/mmm", "share_of_atoms": 0.5, "formation_energy_eV_per_atom": -0.127, "structure_is_by_analogy": true}, {"formula": "V2N", "space_group": "P-31m", "share_of_atoms": 0.5, "formation_energy_eV_per_atom": -1.094, "structure_is_from": "the Materials Project"}], "energy_above_that_mixture_meV_per_atom": 139}, "structure": {"cell": {"a": 6.447}, "sites": [["V", "12d", 0.125, 0.2071, 0.4571], ["Fe", "8c", 0.0728, 0.0728, 0.0728], ["N", "4a", 0.375, 0.375, 0.375]], "relaxed_in": "r²SCAN", "before_relaxation": {"source": "a calculated one from the Alexandria database", "space_group": "P4_132", "cell": {"a": 6.426}, "sites": [["V", "12d", 0.125, 0.2067, 0.4567], ["Fe", "8c", 0.0725, 0.0725, 0.0725], ["N", "4a", 0.375, 0.375, 0.375]]}}, "run_times": {"relaxation_and_ground_state": ["The learned potential PET-OMat, first guess at the structure, which DFT may not use (24 atoms): 6 s on 4 vCPUs (AMD EPYC).", "r²SCAN single point, 2 runs (24 atoms): 24 s (256 k-points, light settings) and 25 s (54 k-points, spin-polarised) on 4 vCPUs (Intel Xeon).", "r²SCAN single point, 17 runs (spin-polarised): from 20 s (24 atoms, 256 k-points, light settings) to 2.7 min (48 atoms, 160 k-points) on 16 vCPUs (Intel Xeon), summing to 20 min.", "r²SCAN relaxation, 3 runs (spin-polarised, 6 steps): from 24 s (24 atoms, 256 k-points) to 5.7 min (48 atoms, 4×4×4 k-mesh) on 16 vCPUs, summing to 10 min.", "r²SCAN single point with band energies (24 atoms, 432 k-points, bands at 44 k-points, spin-polarised): 48 s on 16 vCPUs (Intel Xeon).", "Together these used 8.3 vCPU-hours."]}}